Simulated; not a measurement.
{"material": "P2₁3 PtAl(100) on I4/mmm NbGa₃(101)", "family": "joints between two conductors", "design": {"substrate": "NbGa3", "film": "PtAl", "fit": 1}, "method": "One abrupt interface between two stoichiometric slabs in vacuum, at 0 K, with the film strained to the substrate. Indices are on the axes of each space group's standard setting. Each crystal was relaxed beforehand in r²SCAN+rVV10 in VASP. The learned potential PET-MAD ranked its faces and endings, and with D3 chose the arrangement, and but for magnetic metals and some other magnets set the film's thinning and inner displacements and each slab's far face, which DFT holds as they are. r²SCAN+rVV10 in our DFT code (PAW, 480 eV, dipole correction) relaxed up to 6 Å on each side of the interface, and the same atoms of each slab alone, for up to three pairs of endings. The values are those of the pair with the highest work of separation less the cost of its two cuts, which is the potential's less what the bare slabs gain in DFT.", "check_against_measurements": {"summary": "The works were compared with published values for 30 pairs. The 6 pairs of solid elements, whose values rest on estimated surface energies, were 0.27 J/m² off (root mean square), but the 24 of a metal on a carbide, nitride or boride, mostly measured as liquid drops and then raised by 28% (the median by which the solid metals' calculated surface energies exceed their liquids' measured surface tensions), were 1.3 J/m² too high on average, and their differences hardly beat predicting none (1.15 against 1.26 J/m²). The work functions of 41 faces, nearly all of elements, were 0.31 eV off, and 0.11 eV too low on average. Works between other compounds, and the distance, are unchecked. About a fifth of the library was added after this comparison: most of its magnets, ordered alloys and semimetals, every crystal of over 24 atoms, and those with Pr, Nd or a noble gas.", "properties": {"work of separation": {"bar": "missed, with an error in a change of 1.18 J/m², against a bar of 0.45 and 1.44 for predicting no change", "least_change_taken_as_resolved": "1.45 J/m²"}, "contact potential": {"bar": "missed, with an error in a change of 0.41 eV, against a bar of 0.30 and 0.82 for predicting no change", "least_change_taken_as_resolved": "0.45 eV"}}}, "warnings": ["Nothing tests how far the two crystals would react in time, or whether this interface could be grown. Other faces, endings or oxygen contents can give very different values."], "substrate": {"formula": "NbGa3", "space_group": "I4/mmm", "lattice_lengths_A": [3.779, 3.779, 8.69], "face": "(101)", "cells_in_the_ending": 1, "outer_planes_before_relaxing": "Ga, Nb at 0.9 Å, Ga at 1.7 Å, Ga at 2.6 Å", "on_the_relaxed_bare_face": "each element's outermost atom lies at a depth of 0.0 Å for Ga and 0.9 Å for Nb", "bare_work_function_eV": 4.58}, "film": {"formula": "PtAl", "space_group": "P2_13", "lattice_lengths_A": [4.869, 4.869, 4.869], "face": "(100)", "cells_in_the_ending": 1, "outer_planes_before_relaxing": "PtAl, PtAl at 0.9 Å, PtAl at 2.4 Å", "on_the_relaxed_bare_face": "each element's outermost atom lies at a depth of 0.0 Å for Al and 0.0 Å for Pt", "note": "The lattice lengths are the unstrained crystal's, and the bare levels the strained film's.", "bare_work_function_eV": 4.58}, "fit": "4 cells of PtAl(100) on 5 of NbGa₃(101), with [001] along [10-1], in 89.5 Å² and 160 atoms; the film is strained by −2.7% and −3.0% in the plane and +2.9% along its normal", "values": {"work_of_separation_J_per_m2": 2.89, "shortest_distance_across_A": 2.48, "contact_potential_eV": 0.01}, "standard_errors": {}, "definitions": {"work_of_separation_J_per_m2": "The energy to part the interface into two relaxed slabs, with the film still strained.", "shortest_distance_across_A": "The shortest distance between an atom of the substrate and one of the film.", "contact_potential_eV": "The film's work function less the substrate's, on the bare faces that join."}, "search": ["the learned potential PET-MAD, with D3's dispersion, relaxed 32 placings of 2 pairs of endings, and has a work of separation of 3.11 J/m² for this one", "NbGa₃ ends, before relaxing and in one cell of its face, in Ga, Nb at 0.9 Å, Ga at 1.7 Å, Ga at 2.6 Å", "PtAl ends, before relaxing and in one cell of its face, in PtAl, PtAl at 0.9 Å, PtAl at 2.4 Å", "PtAl is chiral, and the search may have laid it in either hand"], "other_endings": ["in the same DFT with NbGa₃ ending in Ga, Ga at 0.9 Å, Nb at 1.7 Å, Ga at 2.6 Å, which ranks 0.40 J/m² behind: contact potential +0.29 eV and work of separation 2.48 J/m², with a bare work function of 4.29 eV for NbGa₃ and Pt–Ga nearest across (its joined cell's furthest atom, of Ga, moved 0.44 Å)"], "bonding": "shortest distance across 2.48 Å (Pt–Ga, the film's atom first); contacts within 1.17 times their covalent radii and 0.7 Å of both atoms' shortest: Pt–Ga 8.9 per nm² at 2.48–2.97 Å, Pt–Nb 5.6 per nm² at 2.63–3.18 Å, Al–Ga 5.6 per nm² at 2.67–2.79 Å, Al–Nb 5.6 per nm² at 2.73–3.15 Å", "structure": {"cell_A": [[0.0, 9.476, 0.0], [-9.447, 4.738, 0.0], [0.0, 0.0, 38.4]], "symbols": "Ga Ga Nb Ga Ga Ga Nb Ga Ga Ga Nb Ga Ga Ga Nb Ga Ga Ga Nb Ga Ga Ga Nb Ga Ga Ga Nb Ga Ga Ga Nb Ga Ga Ga Nb Ga Ga Ga Nb Ga Ga Ga Nb Ga Ga Ga Nb Ga Ga Ga Nb Ga Ga Ga Nb Ga Ga Ga Nb Ga Ga Ga Nb Ga Ga Ga Nb Ga Ga Ga Nb Ga Ga Ga Nb Ga Ga Ga Nb Ga Pt Al Al Pt Pt Al Al Pt Pt Al Al Pt Pt Al Al Pt Pt Al Al Pt Pt Al Al Pt Pt Al Al Pt Pt Al Al Pt Pt Al Al Pt Pt Al Al Pt Pt Al Al Pt Pt Al Al Pt Pt Al Al Pt Pt Al Al Pt Pt Al Al Pt Pt Al Al Pt Pt Al Al Pt Pt Al Al Pt Pt Al Al Pt Pt Al Al Pt", "substrate_atoms": 80, "positions_from_the_learned_potential_A": [[-5.66, 3.71, 6.51], [-3.78, 2.05, 7.15], [-5.67, 9.68, 8.12], [-5.67, 2.94, 9.05], [-3.78, 10.43, 9.84], [-3.78, 3.71, 10.73], [-5.67, 11.2, 11.6], [-5.67, 4.47, 12.47], [-3.78, 2.48, 13.33], [-5.68, 9.96, 14.21], [-5.68, 3.24, 15.02], [-3.76, 10.71, 15.91], [-3.79, 3.94, 16.73], [-5.67, 11.4, 17.64], [-7.53, 9.46, 18.42], [-3.79, 2.65, 19.19], [-3.77, 8.45, 6.51], [-1.89, 6.79, 7.15], [-3.78, 4.94, 8.12], [-3.78, 7.68, 9.05], [-1.89, 5.69, 9.84], [-1.89, 8.45, 10.73], [-3.78, 6.46, 11.6], [-3.78, 9.21, 12.47], [-1.89, 7.22, 13.33], [-3.78, 5.24, 14.21], [-3.77, 7.98, 15.04], [-1.89, 5.99, 15.96], [-1.87, 8.65, 16.81], [-3.78, 6.7, 17.78], [-5.63, 4.72, 18.48], [-1.86, 7.49, 19.41], [-1.88, 3.71, 6.51], [-9.45, 6.79, 7.15], [-1.89, 9.68, 8.12], [-1.89, 2.94, 9.05], [-9.45, 5.69, 9.84], [-0.0, 3.71, 10.73], [-1.89, 1.72, 11.6], [-1.89, 4.47, 12.47], [-0.0, 2.48, 13.33], [-1.87, 9.97, 14.21], [-1.88, 3.24, 15.04], [-9.42, 5.97, 15.95], [-0.01, 3.92, 16.82], [-1.85, 1.92, 17.71], [-3.81, 9.47, 18.41], [-0.09, 2.75, 19.42], [-9.44, 13.19, 6.51], [-7.56, 11.53, 7.15], [-9.45, 9.68, 8.12], [-9.45, 12.41, 9.05], [-7.56, 10.43, 9.84], [-7.56, 13.19, 10.73], [-0.0, 6.46, 11.6], [-0.0, 9.21, 12.47], [-7.56, 11.95, 13.33], [-0.01, 5.23, 14.21], [-9.44, 12.72, 15.04], [-7.59, 10.71, 15.93], [-7.54, 3.91, 16.8], [-0.0, 6.67, 17.78], [-1.96, 4.71, 18.42], [-7.4, 12.11, 19.34], [-7.55, 8.45, 6.51], [-5.67, 6.79, 7.15], [-7.56, 4.94, 8.12], [-7.56, 7.68, 9.05], [-5.67, 5.69, 9.84], [-5.67, 8.45, 10.73], [-7.56, 6.46, 11.6], [-7.56, 9.21, 12.47], [-5.67, 7.22, 13.33], [-7.55, 5.23, 14.21], [-7.57, 7.98, 15.04], [-5.67, 5.98, 15.96], [-5.67, 8.61, 16.77], [-7.57, 6.68, 17.78], [-9.39, 14.18, 18.46], [-5.7, 7.49, 19.41], [-5.97, 7.61, 31.85], [-8.32, 6.71, 31.89], [-6.0, 5.28, 31.06], [-8.36, 9.09, 30.97], [-4.48, 6.7, 29.37], [-6.83, 7.65, 29.45], [-4.45, 9.07, 28.48], [-6.82, 5.27, 28.47], [-5.95, 7.64, 26.94], [-8.32, 6.72, 26.94], [-5.95, 5.28, 25.98], [-8.31, 9.1, 25.98], [-4.46, 6.72, 24.46], [-6.81, 7.67, 24.46], [-4.44, 9.1, 23.51], [-6.83, 5.28, 23.49], [-5.91, 7.72, 21.99], [-8.31, 6.73, 21.98], [-5.88, 5.39, 21.1], [-8.24, 9.08, 21.02], [-5.97, 12.35, 31.85], [-8.32, 11.44, 31.89], [-6.0, 10.02, 31.06], [-8.36, 4.35, 30.97], [-4.48, 11.44, 29.37], [-6.83, 12.39, 29.45], [-4.45, 4.33, 28.48], [-6.82, 10.01, 28.47], [-5.95, 12.38, 26.94], [-8.32, 11.46, 26.94], [-5.96, 10.02, 25.97], [-8.3, 4.35, 25.98], [-4.46, 11.47, 24.44], [-6.81, 12.39, 24.43], [-4.46, 4.34, 23.46], [-6.82, 10.02, 23.46], [-5.93, 12.37, 21.9], [-8.31, 11.45, 21.95], [-5.87, 10.07, 20.74], [-8.21, 4.4, 20.97], [-1.25, 7.61, 31.85], [-3.6, 6.71, 31.89], [-1.28, 5.28, 31.06], [-3.64, 9.09, 30.97], [-9.2, 11.44, 29.37], [-2.11, 7.65, 29.45], [-9.18, 13.81, 28.48], [-2.1, 5.27, 28.47], [-1.23, 7.64, 26.94], [-3.6, 6.72, 26.94], [-1.24, 5.28, 25.97], [-3.58, 9.09, 25.98], [-9.19, 11.46, 24.45], [-2.09, 7.66, 24.44], [-9.16, 13.84, 23.47], [-2.11, 5.27, 23.45], [-1.16, 7.69, 21.95], [-3.57, 6.73, 21.95], [-1.14, 5.35, 20.97], [-3.5, 9.09, 21.02], [-1.25, 2.87, 31.85], [-3.6, 1.97, 31.89], [-1.28, 10.02, 31.06], [-3.64, 4.35, 30.97], [-9.2, 6.7, 29.37], [-2.11, 2.91, 29.45], [-9.18, 9.07, 28.48], [-2.1, 10.01, 28.47], [-1.23, 2.9, 26.94], [-3.6, 1.98, 26.94], [-1.23, 10.02, 25.97], [-3.58, 4.35, 25.97], [-9.19, 6.73, 24.46], [-2.09, 2.92, 24.44], [-9.18, 9.09, 23.5], [-2.08, 10.02, 23.46], [-1.22, 2.94, 21.92], [-3.59, 1.98, 21.94], [-1.19, 0.61, 20.87], [-3.57, 4.38, 20.94]], "relaxed_positions_A": [[-5.66, 3.71, 6.51], [-3.78, 2.05, 7.15], [-5.67, 9.68, 8.12], [-5.67, 2.94, 9.05], [-3.78, 10.43, 9.84], [-3.78, 3.71, 10.73], [-5.67, 11.2, 11.6], [-5.67, 4.47, 12.47], [-3.78, 2.48, 13.33], [-5.67, 9.97, 14.22], [-5.67, 3.23, 15.04], [-3.77, 10.69, 15.93], [-3.79, 3.9, 16.79], [-5.67, 11.36, 17.71], [-7.52, 9.4, 18.41], [-3.78, 2.61, 19.25], [-3.77, 8.45, 6.51], [-1.89, 6.79, 7.15], [-3.78, 4.94, 8.12], [-3.78, 7.68, 9.05], [-1.89, 5.69, 9.84], [-1.89, 8.45, 10.73], [-3.78, 6.46, 11.6], [-3.78, 9.21, 12.47], [-1.89, 7.22, 13.33], [-3.78, 5.23, 14.23], [-3.77, 7.95, 15.05], [-1.89, 5.96, 15.97], [-1.88, 8.63, 16.84], [-3.78, 6.63, 17.82], [-5.64, 4.65, 18.52], [-1.87, 7.46, 19.45], [-1.88, 3.71, 6.51], [-9.45, 6.79, 7.15], [-1.89, 9.68, 8.12], [-1.89, 2.94, 9.05], [-9.45, 5.69, 9.84], [-0.0, 3.71, 10.73], [-1.89, 1.72, 11.6], [-1.89, 4.47, 12.47], [0.0, 2.48, 13.33], [-1.88, 9.96, 14.22], [-1.89, 3.22, 15.05], [-9.43, 5.95, 15.96], [-0.02, 3.89, 16.83], [-1.87, 1.87, 17.75], [-3.86, 9.39, 18.44], [-0.05, 2.69, 19.44], [-9.44, 13.19, 6.51], [-7.56, 11.53, 7.15], [-9.45, 9.68, 8.12], [-9.45, 12.41, 9.05], [-7.56, 10.43, 9.84], [-7.56, 13.19, 10.73], [0.0, 6.46, 11.6], [0.0, 9.21, 12.47], [-7.56, 11.95, 13.33], [-0.01, 5.22, 14.23], [-9.45, 12.7, 15.06], [-7.58, 10.69, 15.94], [-7.54, 3.89, 16.83], [-0.01, 6.61, 17.8], [-1.94, 4.66, 18.47], [-7.46, 12.07, 19.38], [-7.55, 8.45, 6.51], [-5.67, 6.79, 7.15], [-7.56, 4.94, 8.12], [-7.56, 7.68, 9.05], [-5.67, 5.69, 9.84], [-5.67, 8.45, 10.73], [-7.56, 6.46, 11.6], [-7.56, 9.21, 12.47], [-5.67, 7.22, 13.33], [-7.56, 5.23, 14.23], [-7.58, 7.95, 15.04], [-5.67, 5.94, 15.97], [-5.68, 8.6, 16.75], [-7.56, 6.63, 17.79], [-9.4, 14.13, 18.49], [-5.69, 7.45, 19.41], [-5.98, 7.65, 31.89], [-8.32, 6.74, 31.93], [-6.01, 5.32, 31.1], [-8.36, 9.13, 31.01], [-4.48, 6.74, 29.41], [-6.84, 7.69, 29.49], [-4.46, 9.1, 28.51], [-6.82, 5.31, 28.5], [-5.95, 7.68, 26.97], [-8.32, 6.76, 26.97], [-5.95, 5.31, 26.01], [-8.31, 9.13, 26.02], [-4.45, 6.76, 24.48], [-6.8, 7.71, 24.48], [-4.43, 9.15, 23.53], [-6.82, 5.32, 23.52], [-5.91, 7.79, 21.97], [-8.31, 6.78, 21.99], [-5.89, 5.42, 21.13], [-8.26, 9.13, 20.98], [-5.98, 12.39, 31.89], [-8.32, 11.48, 31.93], [-6.01, 10.06, 31.1], [-8.36, 4.39, 31.01], [-4.48, 11.48, 29.41], [-6.84, 12.43, 29.49], [-4.46, 4.37, 28.51], [-6.82, 10.04, 28.5], [-5.95, 12.41, 26.97], [-8.32, 11.5, 26.97], [-5.96, 10.06, 26.0], [-8.31, 4.38, 26.03], [-4.44, 11.51, 24.47], [-6.79, 12.43, 24.44], [-4.45, 4.38, 23.47], [-6.81, 10.07, 23.49], [-5.94, 12.4, 21.9], [-8.31, 11.48, 21.97], [-5.87, 10.1, 20.75], [-8.23, 4.44, 20.98], [-1.25, 7.65, 31.89], [-3.6, 6.74, 31.93], [-1.28, 5.32, 31.1], [-3.64, 9.13, 31.01], [-9.2, 11.48, 29.41], [-2.11, 7.69, 29.49], [-9.18, 13.84, 28.51], [-2.1, 5.31, 28.5], [-1.23, 7.68, 26.97], [-3.6, 6.76, 26.97], [-1.24, 5.32, 26.0], [-3.59, 9.13, 26.03], [-9.17, 11.5, 24.47], [-2.08, 7.71, 24.46], [-9.16, 13.88, 23.51], [-2.11, 5.32, 23.49], [-1.15, 7.72, 21.97], [-3.59, 6.77, 21.95], [-1.18, 5.38, 21.02], [-3.48, 9.16, 21.03], [-1.25, 2.91, 31.89], [-3.6, 2.0, 31.93], [-1.28, 10.06, 31.1], [-3.64, 4.39, 31.01], [-9.2, 6.74, 29.41], [-2.11, 2.95, 29.49], [-9.18, 9.1, 28.51], [-2.1, 10.04, 28.5], [-1.23, 2.94, 26.97], [-3.6, 2.02, 26.97], [-1.23, 10.05, 26.0], [-3.59, 4.38, 26.03], [-9.17, 6.77, 24.5], [-2.08, 2.97, 24.46], [-9.18, 9.12, 23.5], [-2.07, 10.07, 23.5], [-1.23, 2.98, 21.92], [-3.59, 2.03, 21.95], [-1.16, 0.65, 20.95], [-3.59, 4.41, 20.94]], "largest_force_eV_per_A": 0.035}, "run_times": ["structure search with the learned potential PET-MAD and D3 (160 atoms): 253 s on 16 vCPUs (AMD EPYC).", "r²SCAN+rVV10 relaxation of a slab in our DFT code, 5 runs (80 to 160 atoms): 61 to 402 s each on 16 vCPUs (AMD EPYC, Intel Xeon).", "r²SCAN+rVV10 single point of a slab in our DFT code, 4 runs (80 to 160 atoms): 78 to 428 s each on 16 vCPUs (AMD EPYC).", "r²SCAN+rVV10 single point of a slab in our DFT code (160 atoms): 232 s on 60 vCPUs (Intel Xeon)."]}